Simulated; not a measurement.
{"formula": "VO2Te", "space_group": "C2/m", "property": "optical response and colour of a metal", "method": {"name": "r²SCAN+U+rVV10 (U = 1 eV on V)", "program": "dft", "known_error": "In our tests on 21 metals, its reflectance near 633 nm missed the measured one by 4 percentage points in the median, but by 19 to 28 in copper, TiN and AuAl₂, and in an earlier test by 38 in VN."}, "notes": ["The spectrum is that of independent particles, without local fields or spin–orbit coupling. The free electrons' damping isn't calculated, but taken as 0.1 eV. The transitions between bands are smeared by 0.1 eV, and their lifetimes, which would smooth peaks and dips, are left out.", "A reflectance is a flat surface's at normal incidence, and the colour is that of its mirror reflection in daylight. They and ε are means over polarisations. The film is free-standing and has that mean ε, and the sunlight is AM1.5G. The sphere is far smaller than the wavelength, and a value for a range is a mean over photon energy. The dip is the lowest clear local minimum from 390 to 750 nm, and its place is only rough.", "These are the figures of the magnetic order that is given, and can change much with that order. The plasma energy and colour can be far off if the moments are false. Local fields would change ε most for light polarised perpendicular to its layers.", "The lowest plasmon is taken as the first energy at which ε₁ rises through zero with an ε₂ under 2, or under 5 if that zero is sharp. The strongest peak of energy loss can lie far higher. Over 8 eV ε₁ often grazes zero, so the plasmon can be many eV wide, and another zero could have counted. Its energy hasn't been tested against measurement.", "The remaining notes are on the crystal's structure and ground state.", "r²SCAN+U+rVV10 can choose the wrong magnetic order, or give one to a crystal that really has none.", "A U can give moments to a compound with one d electron that really has none, as it does the metal SrVO₃, and VO₂, whose ions really pair.", "With a U, an order of the d orbitals can distort a crystal far more than it really does."], "caution": "The crystal's structure or ground state is in some doubt; see the notes after the results.", "structure": {"cell": {"a": 4.973, "b": 3.13, "c": 8.602, "beta": 106.71}, "sites": [["V", "2a", 0, 0, 0], ["O", "4i", 0.2698, 0, 0.8871], ["Te", "2d", 0, 0.5, 0.5]], "relaxed_in": "r²SCAN+U+rVV10 (U = 1 eV on V)", "starting_structure": "a calculated one from the Alexandria database"}, "values": {"unscreened_plasma_energy_of_free_electrons_eV": 7.25, "least_unscreened_plasma_energy_over_polarisations_eV": 0.26, "polarisation_of_plasmon_and_onset": "in the direction in which the crystal conducts best", "lowest_plasmon_eV": 12.34, "interband_onset_eV": null, "reflectance_percent": {"450 nm": 53, "550 nm": 48, "633 nm": 58, "650 nm": 59}, "permittivity_at_633_nm": {"ε1": -7.6, "ε2": 4.9}, "dip_in_reflectance": {"wavelength_nm": 520, "reflectance_percent": 47}, "interband_ε2": {"0.5 eV": 0.96, "0.75 eV": 1.8, "1 eV": 2.7, "1.25 eV": 2.2, "1.5 eV": 5.2, "2 eV": 4.1, "3 eV": 2.8, "5 eV": 3.7}, "plasmonic_quality_−ε1/ε2_at_633_nm": 1.6, "colour_CIELAB": {"L*": 76, "a*": 7, "b*": -2, "C*": 7}, "sunlight_absorbed_by_an_opaque_piece_percent": 40, "daylight_through_a_10_nm_film_percent": 55, "width_of_hyperbolic_range_eV": 2.97, "absorption_of_a_small_sphere_in_water_um2_per_um3": {"400 to 700 nm": 22, "700 to 1350 nm": 2.4}, "mean_interband_ε2_from_800_to_2500_nm": 2.4}, "ground_state": {"method": "r²SCAN+U+rVV10", "program": "dft", "energy_above_hull_meV_per_atom": 303, "magnetic_order": "ferromagnetic", "kind_of_order_is_decided_in_this_method": false}, "notes_on_the_results": {"notes": ["The free electrons' plasma energy is 7.25 eV (9.4 along a, 8.3 along b and 0.3 perpendicular to the ab plane). The plasmon is given for light polarised in the direction in which the crystal conducts best. That polarisation's ε₁ first rises through zero at 5.24 eV, but with an ε₂ of 4.2 that is too damped to count as a plasmon. With such a loss a zero counts only if its width is under a fifth of its energy, and this one's width is 1.29 eV. The lowest zero that is sharp, or has little loss, is the plasmon at 12.34 eV.", "Up to 8 eV, the mean ε₂ of the transitions between bands has 5 peaks, of which the lowest in energy and the most prominent are 5.7 at 1.6 eV, 5.6 at 2.4 eV, 4.0 at 4.7 eV and 6.5 at 6.1 eV. For light polarised in the direction in which the crystal conducts best, the ε₂ of the transitions between bands is already over 1 at 0.3 eV, the lowest energy that is looked at, so no onset is given. A clear window, in which it stays under 1 just above the plasmon, is looked for only where the plasmon lies under 5 eV.", "At 633 nm, by axis, ε is −19 + 9.1i along a, −7.9 + 4.0i along b and 4.3 + 1.6i perpendicular to the ab plane. Depending on the polarisation, the reflectance runs from 14 to 83%, a contrast of 69 points.", "Between 0.5 and 5 eV, a small sphere of it in water absorbs with its most prominent peak at 3.21 eV, where its cross-section for each volume is 70 μm² per μm³ and ε is −3.6 + 3.2i for the polarisation that absorbs most. The sphere's plasmon needs ε₁ near −3.5 and a small ε₂.", "From 0.3 eV, the lowest energy that is looked at, to 3.27 eV the crystal is hyperbolic: ε₁ is negative for one polarisation and positive for another, and in both larger in size than ε₂. The loss matters least at 0.68 eV, where ε is −139 + 23i along b and 7.6 + 1.2i perpendicular to the ab plane. Its upper end is set by the negative ε₁, and just beyond it ε is −3.1 + 3.2i at 4° from a.", "The remaining notes are on the crystal's structure and ground state.", "The crystal's relaxation moved far from the starting structure.", "The crystal's relaxation began in space group R-3m with 4 atoms in the primitive cell, and didn't keep that symmetry.", "The magnetic order is undecided, since the lowest states are too close to rank with confidence.", "The crystal comes out as a metal with its U, which suits insulators: a U favours moments, and an order of charges or orbitals that would open a gap can be missed."]}, "run_times": {"this_property": ["r²SCAN+U+rVV10 single point with independent-particle optics (4 atoms, 3,240 k-points, 47 bands, k·p interpolation between the k-points, spin-polarised): 75 s on 16 vCPUs (AMD EPYC)."]}}